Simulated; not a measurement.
{"formula": "CsCeZnS3", "space_group": "Cmcm", "property": "a calculation that gave no result", "of": {"calculation": "a core-hole calculation", "settings": {"element": "Ce", "functional": "hse06"}}, "method": {"name": "a core-hole calculation in HSE06, for the crystal as relaxed in r²SCAN+rVV10", "program": "dft"}, "notes": ["The remaining notes are on the crystal's structure and ground state.", "r²SCAN leaves the 4f electron of trivalent Ce at the Fermi level, which can make an insulator a metal. A partly filled 4f shell has several states in r²SCAN, and a calculation can end in one that is up to 0.1 eV per atom above the lowest.", "r²SCAN+rVV10 can choose the wrong magnetic order, or give one to a crystal that really has none."], "caution": "The crystal's structure or ground state is in some doubt; see the notes after the results.", "structure": {"cell": {"a": 4.134, "b": 15.169, "c": 10.957}, "sites": [["Cs", "4c", 0, 0.2614, 0.25], ["Ce", "4a", 0, 0, 0], ["Zn", "4c", 0, 0.5411, 0.25], ["S", "4c", 0, 0.9503, 0.25], ["S", "8f", 0, 0.3813, 0.5694]], "relaxed_in": "r²SCAN+rVV10", "starting_structure": "a calculated one from the Alexandria database"}, "ground_state": {"method": "r²SCAN+rVV10", "program": "dft", "energy_above_hull_meV_per_atom": 0, "magnetic_order": "antiferromagnetic"}, "notes_on_the_results": {"notes": ["The electrons did not reach self-consistency.", "The remaining notes are on the crystal's structure and ground state.", "Beside the open 4f shell of trivalent Ce, the gap in r²SCAN+rVV10 usually opens at the 4f levels, and one of this size was typically a third of HSE06's in our tests."]}, "run_times": {"this_calculation": ["HSE06 single point (24 atoms, 16 k-points, spin-polarised): 20 min on 16 vCPUs (AMD EPYC).", "PBEsol+U DFPT permittivity and Born charges with their ground state (24 atoms, 60 k-points, 96-point k-mesh for the field's response in a reduced basis, spin-polarised): 9.1 min on 32 vCPUs (AMD EPYC).", "pydefect, image-charge correction: 2 s on 4 vCPUs (Intel Xeon).", "HSE06 ΔSCF core-level binding energy from a ground state and a core-hole run, with its SCF unconverged (48 atoms, 8 k-points, spin-polarised): 73 min on 32 vCPUs (Intel Xeon).", "Together these used 49 vCPU-hours."]}}